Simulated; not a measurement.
{"formula": "CaMn2P2", "space_group": "P-3m1", "property": "electric field gradients and quadrupole couplings", "method": {"name": "r²SCAN", "program": "dft", "known_error": "In our tests on 74 crystals, none a known magnet or with a U, 83 quadrupole couplings lay typically 10% from the measured ones, but small ones can be far off, and in four salts with nearly degenerate d orbitals Fe's Mössbauer splittings were mostly 1.6 to 3 times too large."}, "notes": ["The gradients are for atoms at rest. Vzz is the tensor's principal value of largest size. A coupling is the size of eQVzz/h, for the isotope's tabulated quadrupole moment Q (Stone, IAEA, INDC(NDS)-0833, 2021).", "The gradients are those of the magnetic state, whose order, uneven filling of the orbitals or slight distortion can give a site a gradient or an asymmetry that the structure's symmetry forbids. Where it makes a site's atoms differ, the largest is given. An NQR line leaves out the hyperfine field of that order, which would split it.", "The remaining notes are on the crystal's structure and ground state.", "r²SCAN can choose the wrong magnetic order, or give one to a crystal that really has none."], "caution": "Some of these results are doubtful; see the notes after them.", "values": {"sites": {"Ca": {"Vzz_1e21_V_per_m2": -0.52, "asymmetry": 0.04, "isotope": "43Ca", "quadrupole_coupling_size_MHz": 0.513, "highest_NQR_line_MHz": 0.11}, "Mn": {"Vzz_1e21_V_per_m2": 0.79, "asymmetry": 0.91, "Vzz_axis": "towards a neighbouring P", "isotope": "55Mn", "quadrupole_coupling_size_MHz": 6.28, "highest_NQR_line_MHz": 1.69}, "P": {"Vzz_1e21_V_per_m2": -0.69, "asymmetry": 0.83}}}, "structure": {"cell": {"a": 4.049, "c": 6.835}, "sites": [["Ca", "1a", 0, 0, 0], ["Mn", "2d", "1/3", "2/3", 0.3738], ["P", "2d", "1/3", "2/3", 0.734]], "relaxed_in": "r²SCAN", "starting_structure": "a calculated one from the Materials Project"}, "ground_state": {"method": "r²SCAN", "program": "dft", "energy_above_hull_meV_per_atom": 0, "magnetic_order": "antiferromagnetic"}, "notes_on_the_results": {"notes": ["By Löwdin's projections, Mn's d orbitals hold 5.51 electrons, and dxy + dx²−y² − (dxz + dyz)/2 − dz² is +0.05, with z along the axis of Vzz. These counts move charge from anions to cations, so they compare only between sites with like neighbours, and to about 0.03 electron. A positive imbalance makes Vzz more positive, but uneven p orbitals, which aren't counted, often outweigh it.", "Where the asymmetry is near 1, Vzz's sign and axis say little.", "The remaining notes are on the crystal's structure and ground state.", "In its magnetic order, a distortion strains the crystal by up to 0.3% and shifts atoms by up to 0.03 Å, which is averaged out in the structure that is given.", "Without a U, the gap in r²SCAN of a compound with moments on an open d shell can be several times too narrow."]}, "run_times": {"this_property": ["r²SCAN single point with electric field gradients (20 atoms, 144 k-points, spin-polarised): 12 s on 16 vCPUs (AMD EPYC).", "r²SCAN single point (20 atoms, 144 k-points, spin-polarised): 27 s on 16 vCPUs (AMD EPYC).", "Together these used 10 vCPU-minutes."]}}